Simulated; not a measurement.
{"formula": "Bi4S3", "space_group": "R-3m", "property": "shifts of the vibrations at Γ with pressure", "method": {"name": "harmonic modes at Γ, from force constants by displacements in r²SCAN+rVV10, in cells with 2% less and more volume, with the shape and atoms relaxed", "program": "The DFT code, with our own scripts for the modes and their slopes", "known_error": "In our only test on a metal, Sb, the slope was nearly twice the measured one, while in 14 insulators without moments, half of 62 measured slopes, all under 10 cm⁻¹ per GPa, were met within 0.4."}, "notes": ["A Grüneisen parameter is −d ln ν/d ln V, and a slope is that times the frequency over the bulk modulus, both at zero pressure and 0 K.", "Under 50 cm⁻¹ neither a Grüneisen parameter nor a slope counts as a value, since a small error in the forces can change them much.", "In our tests, two codes' Grüneisen parameters differed by up to 0.15 for lines above 170 cm⁻¹, and mostly by up to 0.4 for those from 90 to 150, and none under 90 was compared. For a line near 90 cm⁻¹ that pressure softens fast, they were −5.9 and −4.4.", "In our tests on 20 non-magnetic metals in r²SCAN, 1.5 times the k-points along each axis changed the highest line's Grüneisen parameter by 3% or less in 18, and by 10 and 14% in the other two.", "The k-points can move a metal's low modes far: in our tests a denser mesh raised one by half in one metal, and made a large imaginary one real in another.", "The vibrations are calculated without spin–orbit coupling, which can shift them with such heavy atoms."], "caution": "Some of these results are doubtful; see the notes after them.", "structure": {"cell": {"a": 4.163, "c": 39.859}, "sites": [["Bi", "6c", 0, 0, 0.1442], ["Bi", "6c", 0, 0, 0.2892], ["S", "3a", 0, 0, 0], ["S", "6c", 0, 0, 0.412]], "relaxed_in": "r²SCAN+rVV10", "starting_structure": "a calculated one from the Open Quantum Materials Database"}, "values": {"highest_mode_slope_cm-1_per_GPa": 2.5, "highest_mode_gruneisen_parameter": 0.31, "least_gruneisen_parameter_of_modes_from_50_cm-1": -0.19, "modes": [{"frequency_cm-1": 22, "symmetry": "Eu", "allowed_in": "infrared", "gruneisen_parameter": null, "slope_cm-1_per_GPa": null, "kinetic_energy_and_motion": "Bi 97%"}, {"frequency_cm-1": 33, "symmetry": "A2u", "allowed_in": "infrared", "gruneisen_parameter": null, "slope_cm-1_per_GPa": null, "kinetic_energy_and_motion": "Bi 91%"}, {"frequency_cm-1": 41, "symmetry": "Eg", "allowed_in": "Raman", "gruneisen_parameter": null, "slope_cm-1_per_GPa": null, "kinetic_energy_and_motion": "Bi 95%"}, {"frequency_cm-1": 75, "symmetry": "A1g", "allowed_in": "Raman", "gruneisen_parameter": 0.9, "slope_cm-1_per_GPa": 2.1, "kinetic_energy_and_motion": "Bi 87%"}, {"frequency_cm-1": 100, "symmetry": "Eg", "allowed_in": "Raman", "gruneisen_parameter": 0.1, "slope_cm-1_per_GPa": 0.2, "kinetic_energy_and_motion": "Bi 100%"}, {"frequency_cm-1": 105, "symmetry": "Eu", "allowed_in": "infrared", "gruneisen_parameter": 3.2, "slope_cm-1_per_GPa": 11.2, "kinetic_energy_and_motion": "S 87%; stretches Bi–S"}, {"frequency_cm-1": 132, "symmetry": "A1g", "allowed_in": "Raman", "gruneisen_parameter": 0.0, "slope_cm-1_per_GPa": -0.1, "kinetic_energy_and_motion": "Bi 100%"}, {"frequency_cm-1": 190, "symmetry": "Eg", "allowed_in": "Raman", "gruneisen_parameter": 0.7, "slope_cm-1_per_GPa": 4.4, "kinetic_energy_and_motion": "S 95%; stretches Bi–S"}, {"frequency_cm-1": 205, "symmetry": "A2u", "allowed_in": "infrared", "gruneisen_parameter": -0.19, "slope_cm-1_per_GPa": -1.3, "kinetic_energy_and_motion": "S 81%, Bi 19%; stretches Bi–S"}, {"frequency_cm-1": 217, "symmetry": "Eu", "allowed_in": "infrared", "gruneisen_parameter": 0.52, "slope_cm-1_per_GPa": 3.7, "kinetic_energy_and_motion": "S 99%; stretches Bi–S"}, {"frequency_cm-1": 240, "symmetry": "A1g", "allowed_in": "Raman", "gruneisen_parameter": 0.35, "slope_cm-1_per_GPa": 2.8, "kinetic_energy_and_motion": "S 87%"}, {"frequency_cm-1": 243, "symmetry": "A2u", "allowed_in": "infrared", "gruneisen_parameter": 0.31, "slope_cm-1_per_GPa": 2.5, "kinetic_energy_and_motion": "S 100%; stretches Bi–S"}], "bulk_modulus_GPa": 30, "percent_change_of_axes_for_1_percent_of_volume": {"a": 0.03, "c": 0.94}}, "ground_state": {"method": "r²SCAN+rVV10", "program": "dft", "energy_above_hull_meV_per_atom": 42, "magnetic_order": "none"}, "notes_on_the_results": {"notes": ["If it's really a metal, free electrons largely hide the infrared lines.", "A separate calculation of its harmonic spectrum, by frozen waves, found no imaginary mode at its own wavevectors.", "The remaining notes are on the crystal's structure and ground state.", "Learned potentials relaxed some other structures of this formula and put them higher, and DFT didn't calculate them, so one may still be lower.", "Spin–orbit coupling takes the ground state's density of states at the Fermi level from 0.12 to 0.09 per eV per atom."]}, "run_times": {"this_property": ["r²SCAN+rVV10 relaxation in a fixed cell, 7 runs (7 atoms, 432 k-points): from 6 s to 28 s (both of those: 4 steps) on 16 vCPUs, summing to 99 s.", "r²SCAN+rVV10 finite-difference Γ-point phonons with their ground state, 3 runs (7 atoms, 432 k-points): 66 s to 3.4 min each on 16 vCPUs, summing to 7.5 min.", "Together these used 2.4 vCPU-hours."]}}